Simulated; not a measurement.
{"formula": "Nb4GeB2P", "space_group": "P-6m2", "property": "plasma frequency and Fermi velocity", "method": {"name": "r²SCAN", "program": "The DFT code and BoltzTraP2 26.3.1", "known_error": "In our tests on 28 metals, its plasma frequencies missed the measured ones by 13% in the median and were mostly too high, most of all in the magnets Fe and FeSn, at 1.7 and 2.6 times the measured."}, "notes": ["BoltzTraP2 interpolated the bands from 400 irreducible k-points. The sums over the Fermi surface are at 300 K, without spin–orbit coupling. The plasma frequency is Drude's, unscreened. All electrons are taken to have one mean free path λ, which isn't calculated. Correlations that make electrons heavier are left out."], "structure": {"cell": {"a": 3.32, "c": 12.197}, "sites": [["Nb", "2g", 0, 0, 0.361], ["Nb", "2h", "1/3", "2/3", 0.1586], ["Ge", "1a", 0, 0, 0], ["B", "2i", "2/3", "1/3", 0.2573], ["P", "1d", "1/3", "2/3", 0.5]], "relaxed_in": "r²SCAN", "starting_structure": "a calculated one from the Open Quantum Materials Database"}, "values": {"plasma_frequency_eV": 3.64, "rms_fermi_velocity_1e5_m_per_s": 4.42, "resistivity_times_mean_free_path_1e-16_ohm_m2": 18.3, "lowest_plasma_frequency_eV": 2.75, "highest_plasma_frequency_eV": 4.96, "resistivity_times_mean_free_path_along_best_axis_1e-16_ohm_m2": 11.3, "resistivity_times_mean_free_path_along_worst_axis_1e-16_ohm_m2": 26.6}, "ground_state": {"method": "r²SCAN", "program": "dft", "energy_above_hull_meV_per_atom": 68, "magnetic_order": "none"}, "notes_on_the_results": {"notes": ["The plasma frequency is 2.75 eV in the ab plane and 4.96 along c, with a root mean square of 3.64. On their own k-mesh, these sums have 0.38 states per eV and atom at the Fermi level.", "The resistivity times λ is 26.6 × 10⁻¹⁶ Ω m² in the ab plane and 11.3 along c, with a harmonic mean of 18.3."]}, "run_times": {"this_property": ["r²SCAN single point with band energies, 2 runs (8 atoms, 576 k-points): 18 s (bands at 72 k-points) and 25 s (bands at 176 k-points) on 4 vCPUs (AMD EPYC).", "r²SCAN single point with band energies, 3 runs (8 atoms, 576 k-points): from 11 s (bands at 320 k-points) to 13 s (bands at 400 k-points) on 16 vCPUs (AMD EPYC), summing to 37 s.", "BoltzTraP2, band interpolation and Boltzmann transport, 3 runs (8 atoms, 7 bands): from 4 s (176 irreducible k-points) to 5 s (400 irreducible k-points) on 4 vCPUs (AMD EPYC), summing to 14 s.", "Together these used 14 vCPU-minutes."]}}